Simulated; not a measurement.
{"material": "P6₃/mmc V₂AlC(0001) on Fm-3m Al(111)", "family": "joints between two conductors", "design": {"substrate": "Al", "film": "V2AlC", "fit": 1}, "method": "One abrupt interface between two stoichiometric slabs in vacuum, at 0 K, with the film strained to the substrate. Indices are on the axes of each space group's standard setting. Each crystal was relaxed beforehand in r²SCAN+rVV10 in VASP. The learned potential PET-MAD ranked its faces and endings, and with D3 chose the arrangement, and but for magnetic metals and some other magnets set the film's thinning and inner displacements and each slab's far face, which DFT holds as they are. r²SCAN+rVV10 in our DFT code (PAW, 480 eV, dipole correction) relaxed up to 6 Å on each side of the interface, and the same atoms of each slab alone, for up to three pairs of endings. The values are those of the pair with the highest work of separation less the cost of its two cuts, which is the potential's less what the bare slabs gain in DFT.", "check_against_measurements": {"summary": "The works were compared with published values for 30 pairs. The 6 pairs of solid elements, whose values rest on estimated surface energies, were 0.27 J/m² off (root mean square), but the 24 of a metal on a carbide, nitride or boride, mostly measured as liquid drops and then raised by 28% (the median by which the solid metals' calculated surface energies exceed their liquids' measured surface tensions), were 1.3 J/m² too high on average, and their differences hardly beat predicting none (1.15 against 1.26 J/m²). The work functions of 41 faces, nearly all of elements, were 0.31 eV off, and 0.11 eV too low on average. Works between other compounds, and the distance, are unchecked. About a fifth of the library was added after this comparison: most of its magnets, ordered alloys and semimetals, every crystal of over 24 atoms, and those with Pr, Nd or a noble gas.", "properties": {"work of separation": {"bar": "missed, with an error in a change of 1.18 J/m², against a bar of 0.45 and 1.44 for predicting no change", "least_change_taken_as_resolved": "1.45 J/m²"}, "contact potential": {"bar": "missed, with an error in a change of 0.41 eV, against a bar of 0.30 and 0.82 for predicting no change", "least_change_taken_as_resolved": "0.45 eV"}}}, "warnings": ["Nothing tests how far the two crystals would react in time, or whether this interface could be grown. Other faces, endings or oxygen contents can give very different values."], "substrate": {"formula": "Al", "space_group": "Fm-3m", "lattice_lengths_A": [3.978, 3.978, 3.978], "face": "(111)", "cells_in_the_ending": 1, "outer_planes_before_relaxing": "Al, Al at 2.3 Å", "bare_work_function_eV": 4.1}, "film": {"formula": "V2AlC", "space_group": "P6_3/mmc", "lattice_lengths_A": [2.88, 2.88, 13.097], "face": "(0001)", "cells_in_the_ending": 1, "outer_planes_before_relaxing": "V, C at 1.1 Å, V at 2.3 Å", "on_the_relaxed_bare_face": "each element's outermost atom lies at a depth of 0.0 Å for V, 1.1 Å for C and 4.4 Å for Al", "note": "The lattice lengths are the unstrained crystal's, and the bare levels the strained film's.", "bare_work_function_eV": 5.01}, "fit": "1 cell of V₂AlC(0001) on 1 of Al(111), with [1-210] along [10-1], in 6.9 Å² and 14 atoms; the film is strained by −2.3% and −2.3% in the plane and +1.3% along its normal", "values": {"work_of_separation_J_per_m2": 5.0, "shortest_distance_across_A": 2.69, "contact_potential_eV": 0.91}, "standard_errors": {}, "definitions": {"work_of_separation_J_per_m2": "The energy to part the interface into two relaxed slabs, with the film still strained.", "shortest_distance_across_A": "The shortest distance between an atom of the substrate and one of the film.", "contact_potential_eV": "The film's work function less the substrate's, on the bare faces that join."}, "search": ["the learned potential PET-MAD, with D3's dispersion, relaxed 32 placings of 2 pairs of endings, and has a work of separation of 5.50 J/m² for this one", "V₂AlC ends, before relaxing and in one cell of its face, in V, C at 1.1 Å, V at 2.3 Å"], "other_endings": [], "bonding": "shortest distance across 2.69 Å (V–Al, the film's atom first); contacts within 1.17 times their covalent radii and 0.7 Å of both atoms' shortest: V–Al 43.8 per nm² at 2.69 Å", "structure": {"cell_A": [[2.813, 0.0, 0.0], [-1.406, 2.436, 0.0], [0.0, 0.0, 38.4]], "symbols": "Al Al Al Al Al Al Al V C V Al V C V", "substrate_atoms": 6, "positions_from_the_learned_potential_A": [[1.4, 0.8, 6.83], [0.0, 1.62, 9.15], [0.0, 0.0, 11.45], [1.41, 0.81, 13.75], [-0.0, 1.62, 16.02], [1.4, 2.43, 18.29], [1.4, 2.43, 31.57], [1.4, 0.81, 29.36], [-0.01, 1.62, 28.21], [1.4, 2.43, 27.06], [1.4, 0.8, 24.89], [1.41, 2.43, 22.73], [-0.0, 1.62, 21.58], [1.4, 0.81, 20.42]], "relaxed_positions_A": [[1.4, 0.8, 6.83], [0.0, 1.62, 9.15], [0.0, 0.0, 11.45], [1.41, 0.81, 13.75], [0.0, 1.62, 16.03], [1.4, 2.44, 18.36], [1.4, 2.44, 31.65], [1.4, 0.81, 29.44], [-0.01, 1.62, 28.29], [1.4, 2.44, 27.13], [1.4, 0.81, 24.97], [1.4, 2.44, 22.8], [-0.01, 1.62, 21.65], [1.4, 0.81, 20.5]], "largest_force_eV_per_A": 0.01}, "run_times": ["structure search with the learned potential PET-MAD and D3 (14 atoms): 82 s on 16 vCPUs (AMD EPYC).", "r²SCAN+rVV10 relaxation of a slab in our DFT code, 3 runs (6 to 14 atoms): 14 to 30 s each on 16 vCPUs (AMD EPYC, Intel Xeon).", "r²SCAN+rVV10 single point of a slab in our DFT code, 3 runs (6 to 14 atoms): 6 to 19 s each on 16 vCPUs (AMD EPYC, Intel Xeon)."]}